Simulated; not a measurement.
{"formula": "CoHfF6", "space_group": "R-3", "property": "infrared spectrum", "method": {"name": "r²SCAN+U (U = 2.3 eV on Co), from the harmonic vibrations at Γ and the Born charges, with those charges from Berry phases, and with the electronic permittivity in HSE06", "program": "dft", "known_error": "In our tests of r²SCAN on 200 measured infrared and Raman lines of 41 crystals, half of the frequencies were within 1.6% and nine in ten within 7%, soft ones worst, but no intensity was compared with a measurement; none of those tests was on a magnet."}, "notes": ["In our tests HSE06's electronic permittivity was 5% below the measured one in MnO, and 7 to 25% below PBEsol+U's in four oxides.", "By symmetry, the optical modes are 3Ag + 3Eg, seen in Raman spectra alone; and 4Au + 4Eu, seen in infrared spectra alone.", "Only a few kinds of bond are examined in naming a mode's motion, so it may also stretch others.", "The magnetic order has less symmetry than the atoms, and the modes are averaged over its domains, so any splitting that it causes is left out.", "The lines are at their harmonic, transverse frequencies. Stability away from Γ wasn't calculated. Intensities are areas, averaged over directions and for a mole of the formula as it's written. A relative one has the largest as 100, and is null where symmetry forbids the line. Brackets give the direction of the field that is absorbed. Only the main shares of the kinetic energy are given.", "The values leave out spin–orbit coupling.", "The remaining notes are on the crystal's structure and ground state.", "In our tests on five chlorides and bromides, the gap in r²SCAN with a U was up to 1.5 eV too narrow. We have tested no fluoride, whose gap may be several eV too narrow.", "r²SCAN+U can choose the wrong magnetic order, or give one to a crystal that really has none."], "structure": {"cell": {"a": 5.443, "c": 13.874}, "sites": [["Co", "3a", 0, 0, 0], ["Hf", "3b", 0, 0, 0.5], ["F", "18f", 0.004, 0.4071, 0.2499]], "relaxed_in": "r²SCAN+U (U = 2.3 eV on Co)", "starting_structure": "a calculated one from the Alexandria database"}, "values": {"infrared_active_lines": 8, "strongest_line_cm-1": 495, "its_intensity_km_per_mol": 1163, "total_intensity_km_per_mol": 2486, "highest_polar_longitudinal_frequency_cm-1": 618, "lines": [{"frequency_cm-1": 86, "symmetry": "Eg", "relative_intensity": null, "raman_active": true, "kinetic_energy": "F 100%"}, {"frequency_cm-1": 134, "symmetry": "Eu (⊥ c)", "relative_intensity": 2, "raman_active": false, "kinetic_energy": "F 97%"}, {"frequency_cm-1": 160, "symmetry": "Au (∥ c)", "relative_intensity": 3, "raman_active": false, "kinetic_energy": "F 70%, Co 28%"}, {"frequency_cm-1": 163, "symmetry": "Ag", "relative_intensity": null, "raman_active": true, "kinetic_energy": "F 100%"}, {"frequency_cm-1": 169, "symmetry": "Au (∥ c)", "relative_intensity": 16, "raman_active": false, "kinetic_energy": "F 78%, Hf 19%"}, {"frequency_cm-1": 175, "symmetry": "Eu (⊥ c)", "relative_intensity": 20, "raman_active": false, "kinetic_energy": "F 52%, Hf 25%, Co 23%"}, {"frequency_cm-1": 246, "symmetry": "Ag", "relative_intensity": null, "raman_active": true, "kinetic_energy": "F 100%"}, {"frequency_cm-1": 262, "symmetry": "Eg", "relative_intensity": null, "raman_active": true, "kinetic_energy": "F 100%"}, {"frequency_cm-1": 271, "symmetry": "Au (∥ c)", "relative_intensity": 1, "raman_active": false, "kinetic_energy": "Co 52%, F 30%, Hf 18%", "motion": "stretches Co–F"}, {"frequency_cm-1": 287, "symmetry": "Eu (⊥ c)", "relative_intensity": 18, "raman_active": false, "kinetic_energy": "Co 58%, F 28%", "motion": "stretches Co–F"}, {"frequency_cm-1": 487, "symmetry": "Au (∥ c)", "relative_intensity": 54, "raman_active": false, "kinetic_energy": "F 90%", "motion": "stretches Hf–F and Co–F"}, {"frequency_cm-1": 494, "symmetry": "Eg", "relative_intensity": null, "raman_active": true, "kinetic_energy": "F 100%", "motion": "stretches Hf–F and Co–F"}, {"frequency_cm-1": 495, "symmetry": "Eu (⊥ c)", "relative_intensity": 100, "raman_active": false, "kinetic_energy": "F 90%", "motion": "stretches Hf–F and Co–F"}, {"frequency_cm-1": 651, "symmetry": "Ag", "relative_intensity": null, "raman_active": true, "kinetic_energy": "F 100%", "motion": "stretches Hf–F and Co–F"}]}, "ground_state": {"method": "r²SCAN+U", "program": "dft", "energy_above_hull_meV_per_atom": 15, "magnetic_order": "antiferromagnetic"}, "notes_on_the_results": {"notes": ["The Born charges, as means over directions and each element's atoms, are 2.43 for Co, 4.68 for Hf and −1.19 for F. A line's dipole needn't follow from the mean Born charges, since their principal values run from −2.26 to −0.63 for F."]}, "run_times": {"this_property": ["r²SCAN+U finite-difference Γ-point phonons with their ground state (16 atoms, 48 k-points, spin-polarised): 39 min on 16 vCPUs (AMD EPYC).", "r²SCAN+U single point with Berry-phase polarisation, 25 runs (16 atoms, 60 k-points, spin-polarised): 14 to 31 s each on 16 vCPUs (AMD EPYC), summing to 9.7 min.", "HSE06 single point (16 atoms, 12 k-points, spin-polarised): 2.1 min on 16 vCPUs (AMD EPYC).", "HSE06 DFPT permittivity and Born charges with their ground state (16 atoms, 12 k-points, further k-points of its own for the field's response, spin-polarised): 5.8 min on 16 vCPUs (AMD EPYC).", "Together these used 15 vCPU-hours."]}}